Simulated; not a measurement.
{"step": "HCOOH* → CHOH* + O*", "covered_by": "chd*, 2 in the cell, or 1.3 a nm²", "abbreviations": {"chd": "1,3-cyclohexadiene, C6H8"}, "face": "Ru(0001)", "about": "Part of a network of reactions for the thermal atomic layer deposition of Ru on itself. The slab was cut from the crystal at rev-vdW-DF2's lattice (a = 2.711, c = 4.276 Å), and is 6.4 Å thick, with its lowest 50% of atoms held. In rev-vdW-DF2's tests of this slab with Cl, CO and an adatom, a finer k-mesh than the energies' moved an energy of adsorption by up to 0.01 eV (0.5%), a wider cell (where the site was the same) by 0.01 eV (0.6%), and more held layers by 0.07 eV (3.3%), where the percentages are of those energies' mean size.", "method": "Plane-wave PAW DFT in our DFT code. rev-vdW-DF2 made the structures and vibrations, from starts that learned potentials proposed, and r²SCAN+rVV10, optB88-vdW and RPBE are single points on those structures. optB88-vdW is close kin to rev-vdW-DF2, so their agreement shows little. RPBE has no dispersion, so it binds large fragments too weakly, to the slab and to each other. A star marks what is adsorbed. Energies are electronic, with no zero-point energy unless they say so. PET-MAD ran with D3 dispersion. The slab is Ru100, with its lowest 50 atoms held, in a cell of 1.59 nm² by 22.5 Å, with a dipole correction. Its k-mesh is 2×2 shifted for structures and 3×3 shifted for energies, which are extrapolated from a Gaussian smearing of 0.2 eV. Each energy had a search for lower electronic states. rev-vdW-DF2's also tested for a magnet, and the other methods have spin only where it found one. In a bond or a structure the slab's atoms are marked (s) and the layer's (l), and z is from the slab's highest atom under the layer alone. Atoms count as bonded within 1.22 times the sum of their covalent radii plus 0.1 Å, and hollows of different stacking aren't told apart. Wavenumbers are with the slab held still, so by the reduced mass the stretch of a bond to one of its atoms is too low, by up to about half where that atom is much the lighter. The layer is held still too, so the stretch of a heavy atom's bond to one of its light atoms can be several times too low. The layer's copies are spectators, and whatever the equation names is added to them. Every structure has that same count, which stay whole on the slab but are arranged anew, and its energy is taken against the layer alone, as its own search arranged it, which needn't be the lowest way. What is added can squeeze the spectators into the rest of a small cell, which can cost more than on a wide face at this coverage. Only a metal atom that is added, bare or in a complex, may bond to spectators, and not if one of its ligands is their like. Any other bond to one counts as another species, and so as another step. Whether such a layer would form, or last at a process's temperature, isn't tested here. Each reactant and product is at its lowest found, in a cell of its own with the whole layer.", "the_layer_alone_in_rev-vdW-DF2": {"copies_by_their_bonds": {"C to 1 Ru (×3); C to 2 Ru; H to 1 Ru": 2}}, "search": "The learned potential PET-MAD began 18 scans and 40 guesses with the bonds half made, tried tops in 64 further arrangements of the spectators, and refined the lowest. DFT tried 3 of its lowest paths, and a lower one may exist. Moves between sites, of the spectators too, are taken to be faster than the step.", "known_errors": ["Against 15 barriers of small molecules on Ru, Rh, Ir and NiAl, derived from measurements (three are those of functionals that match molecular beams, one of them RPBE), the mean absolute error was 0.41 eV (46% of the mean size) in rev-vdW-DF2, 0.50 (55%) in r²SCAN+rVV10, 0.35 (39%) in optB88-vdW and 0.16 (18%) in RPBE. On average rev-vdW-DF2 put the 7 from the gas 0.56 eV (77%) too low, the 5 splittings on the surface 0.29 eV (31%) too low and the 3 recombinations 0.28 eV (22%) too high. In rev-vdW-DF2, 29 differences between them of over 0.2 eV (0.87 on average) were 58% off, and 86% had the right sign. So rev-vdW-DF2 missed our pass mark (0.2 eV and 25%, with differences under 50% off and 85% right in sign). RPBE met it. Trends between faces are barely tested. No measured case had a halogen, a precursor or a large ligand, or was on Mo or a silicide.", "That check is of clean faces. Among spectators only two values were checked, water's binding among O on Ru and CO's barrier to burning among O on Rh (with 0.44 of a layer, against the measured 0.5), and the mean absolute error was 0.18 eV (20% of the mean size) in rev-vdW-DF2, 0.33 (37%) in r²SCAN+rVV10, 0.18 (21%) in optB88-vdW and 0.27 (30%) in RPBE. These are too few for a pass.", "A lower arrangement may exist. A fragment that is no step's reactant has seldom had such a start.", "Of 161 random states and tops on covered faces, a search twice as long from another seed found one lower by over 0.1 eV for 29 (18%), by 1.12 eV at most, and only a higher one for 25. It found one for 1 of the 2 that had none.", "In 14 random cases with no spin in the narrower cells, VASP's r²SCAN+rVV10 gave the saddles' heights over their two ends within 0.008 eV of this program's on average (1.0% of their mean size), and 0.04 eV at worst."], "outcome": "The top is a saddle that was converged on DFT's forces, with a negative curvature along its mode. DFT relaxations from its two sides gave the structures before and after it. Those could stop at 0.05 eV/Å, so either may be a shelf and no true minimum.", "top_above_the_reactants_eV": {"covered": {"rev-vdW-DF2": 0.64, "r²SCAN+rVV10": 0.68, "optB88-vdW": 0.66, "RPBE": 0.89, "range": "0.25 eV, 35% of their mean size (0.04 eV without RPBE)"}, "clean": {"rev-vdW-DF2": 0.59, "r²SCAN+rVV10": 0.55, "optB88-vdW": 0.63, "RPBE": 0.9}}, "top_above_the_free_molecule_eV": {"covered": {"rev-vdW-DF2": -0.13, "r²SCAN+rVV10": -0.27, "optB88-vdW": -0.17, "RPBE": 0.88, "range": "1.15 eV, 317% of their mean size (0.14 eV without RPBE)", "signs": "differ, but only by RPBE's"}, "clean": {"rev-vdW-DF2": -0.25, "r²SCAN+rVV10": -0.47, "optB88-vdW": -0.23, "RPBE": 0.72}}, "top_above_the_products_eV": {"covered": {"rev-vdW-DF2": 1.3, "r²SCAN+rVV10": 1.48, "optB88-vdW": 1.23, "RPBE": 1.15, "range": "0.33 eV, 26% of their mean size (0.25 eV without RPBE)"}, "clean": {"rev-vdW-DF2": 1.2, "r²SCAN+rVV10": 1.31, "optB88-vdW": 1.19, "RPBE": 1.06}}, "reaction_energy_eV": {"covered": {"rev-vdW-DF2": -0.66, "r²SCAN+rVV10": -0.8, "optB88-vdW": -0.57, "RPBE": -0.26, "range": "0.54 eV, 94% of their mean size (0.23 eV without RPBE)", "signs": "agree"}, "clean": {"rev-vdW-DF2": -0.61, "r²SCAN+rVV10": -0.76, "optB88-vdW": -0.56, "RPBE": -0.15}}, "rise_of_the_top_from_the_clean_face_eV": {"rev-vdW-DF2": 0.12, "r²SCAN+rVV10": 0.2, "optB88-vdW": 0.06, "RPBE": 0.16, "range": "0.14 eV, 104% of their mean size (0.14 eV without RPBE)", "signs": "agree"}, "rates": {"about": "By transition-state theory, at kT/h over the highest in free energy of the top and the two sides, with no tunnelling, diffusion or count of equivalent paths. Where two fragments meet, a constant is per site, and is to be multiplied by both coverages. The adsorbate's atoms vibrate harmonically on a rigid slab, with imaginary modes and those under 50 cm⁻¹ raised to that, which understates the entropy of what is loosely bound. They leave out the layer's own vibrations and the entropy of its arrangements.", "°C": [200, 300, 400], "forward": {"rev-vdW-DF2_zero_point_change_to_the_top_eV": -0.03, "rev-vdW-DF2_prefactor_over_the_top_at_300_°C_per_s": "1.2e+12", "log10_rate_constant_per_s": {"rev-vdW-DF2": [5.5, 6.7, 7.5], "r²SCAN+rVV10": [5.1, 6.3, 7.2], "optB88-vdW": [5.3, 6.5, 7.4], "RPBE": [2.9, 4.5, 5.7], "range": [2.6, 2.2, 1.8], "range_without_RPBE": [0.4, 0.4, 0.3]}}, "backward": {"rev-vdW-DF2_zero_point_change_to_the_top_eV": 0.02, "rev-vdW-DF2_prefactor_over_the_top_at_300_°C_per_s": "1.7e+13", "log10_rate_constant_per_s": {"rev-vdW-DF2": [-0.8, 1.7, 3.4], "r²SCAN+rVV10": [-2.7, 0.1, 2.1], "optB88-vdW": [0.0, 2.3, 4.0], "RPBE": [0.8, 3.0, 4.5], "range": [3.5, 2.9, 2.4], "range_without_RPBE": [2.7, 2.2, 1.9]}}, "from_the_gas": {"about": "Of an ideal gas that is trapped at every collision, and then either leaves or takes this step, on 15 sites a nm². It assumes a free way to where the path begins, which may be a ready hole in the layer, so the real chance may be orders of magnitude lower.", "collisions_per_site_and_s_at_10_Pa": [12000.0, 11000.0, 10000.0], "log10_chance_per_collision_if_the_way_in_is_free": {"rev-vdW-DF2": [-3.2, -3.4, -3.5], "r²SCAN+rVV10": [-1.7, -2.2, -2.4], "optB88-vdW": [-2.8, -3.1, -3.2], "RPBE": [-14.0, -12.3, -11.1], "range": [12.3, 10.1, 8.7], "range_without_RPBE": [1.5, 1.2, 1.1]}}}, "in_rev-vdW-DF2": {"apart": {"HCOOH*": "O to 1 Ru", "CHOH*": "C to 2 Ru; O to 1 Ru", "O*": "O to 3 Ru"}, "along_the_path": {"before": {"eV_against_the_top_on_the_structures_mesh": -0.41, "parting_O1–C2_Å": 1.41, "bonded": "O to 2 Ru; C to 1 Ru"}, "top": {"eV_against_the_top_on_the_structures_mesh": 0.0, "parting_O1–C2_Å": 1.8, "bonded": "O to 3 Ru; C to 1 Ru"}, "after": {"eV_against_the_top_on_the_structures_mesh": -1.07, "parting_O1–C2_Å": 2.88, "bonded": "O to 3 Ru; C to 3 Ru; H to 1 Ru"}}, "at_the_top": {"bonds_to_the_slab_Å": {"O1–Ru(s)": [2.06, 2.06, 2.15], "C2–Ru(s)": [2.02]}, "own_bonds_Å": {"C2–H3": 1.1, "C2–O4": 1.32, "O4–H5": 1.0}, "bader_charge_e": -0.71, "bader_charges_e": {"O1": -0.85, "C2": 0.64, "H3": 0.07, "O4": -1.1, "H5": 0.54}, "work_function_eV": {"the_layer_alone": 4.05, "with_it": 4.14}, "wavenumbers_cm-1": "283i 88 147 249 286 350 444 530 635 987 1166 1221 1348 3008 3210", "to_the_nearest_spectators_Å": ["O1–H(l) 2.66", "C2–H(l) 3.57"], "structure_Å": "O1 0.00 0.00 1.26; C2 1.45 -0.77 2.01; H3 1.76 0.11 2.59; O4 1.12 -1.77 2.81; H5 0.98 -2.58 2.26; Ru(s) -1.30 -0.89 -0.06; Ru(s) 1.52 -0.85 -0.01; Ru(s) 0.13 1.56 -0.08; H(l) -0.72 1.94 2.93; H(l) 4.99 -1.20 2.23"}}, "notes": ["Some of the clean face's values are from a cell of another width."], "doubts": ["The barrier to getting through the layer from the gas has no estimate here, and may be what limits this step.", "Some of these results are doubtful; see the notes after them."], "notes_on_the_results": {"doubts": ["In rev-vdW-DF2 2 of 4 starts of CHOH* didn't stay as they were. The lowest of those became COH* + H*, 0.90 eV below the given state, which may be short-lived.", "In rev-vdW-DF2 1 of 4 starts of CHOH* on the clean face didn't stay as they were. The lowest of those became COH* + H*, 0.90 eV below the given state, which may be short-lived."]}, "run_times": ["a search for a fragment's layers with the learned potential PET-MAD (226 atoms): 4,389 s on 16 vCPUs (AMD EPYC).", "anneals by molecular dynamics, and relaxations with a learned potential, and not DFT (128 atoms): 90 s on one shared H100.", "relaxations with a learned potential, and not DFT (128 atoms): 2 s on one shared H100.", "rev-vdW-DF2 relaxation of a slab in our DFT code, 5 runs (128 atoms): 242 to 510 s each on 16 vCPUs (AMD EPYC, Intel Xeon).", "rev-vdW-DF2 single point on a slab in our DFT code, with a search for lower electronic states, 4 runs (128 to 133 atoms): 69 to 1,304 s each on 16 vCPUs (AMD EPYC, Intel Xeon).", "a search for a fragment's poses with the learned potential PET-MAD (105 atoms): 618 s on 16 vCPUs (AMD EPYC).", "a search for a step's saddles with the learned potential PET-MAD, 2 runs (105 to 133 atoms): 1,487 to 2,289 s each on 16 vCPUs (AMD EPYC, Intel Xeon).", "a search for a fragment's poses among spectators with the learned potential PET-MAD (133 atoms): 515 s on 16 vCPUs (Intel Xeon).", "rev-vdW-DF2 search for a saddle and its ends in our DFT code, with the learned potential PET-MAD choosing the steps (133 atoms): 4,567 s on 16 vCPUs (Intel Xeon).", "r²SCAN+rVV10 single point on a slab in our DFT code, with a search for lower electronic states, 2 runs (128 to 133 atoms): 467 to 534 s each on 16 vCPUs (Intel Xeon).", "optB88-vdW single point on a slab in our DFT code, with a search for lower electronic states, 2 runs (128 to 133 atoms): 107 to 306 s each on 16 vCPUs (AMD EPYC, Intel Xeon).", "RPBE single point on a slab in our DFT code, with a search for lower electronic states, 2 runs (128 to 133 atoms): 175 to 271 s each on 16 vCPUs (AMD EPYC, Intel Xeon).", "rev-vdW-DF2 force constants of an adsorbate by finite differences in our DFT code (133 atoms): 1,112 s on 16 vCPUs (AMD EPYC)."]}